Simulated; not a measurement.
{"property": "hyperfine couplings of a paramagnetic defect, as ESR and ENDOR would see them", "host": "zinc-blende GaAs", "formula": "GaAs", "defect": "an interstitial C", "symbol": "C_i", "charge": 1, "spin_S": "1/2", "method": "Every coupling is calculated by DFT, and not measured, in the plane-wave PAW program VASP 6.6.1 (a patched build), with the tensors as in Szász, Hornos, Marsman and Gali (Phys. Rev. B 88, 075202). Each is under its method's name: the screened hybrid HSE06; DD-PBE0, an unscreened hybrid with a share of 1/ε∞ = 0.086 of exact exchange (with ε∞ from r²SCAN in our DFT code); the meta-GGA r²SCAN; or the GGA PBEsol. With less exact exchange a trapped carrier tends to spread further. The cell has 216 sites, on r²SCAN's lattice from our DFT code, with one mean-value k-point, a cutoff of 400 eV and the PAW files As_GW, C and Ga_GW. The starting structure and the spin came from an earlier search over sites, shapes and spins, in r²SCAN and HSE06 in our DFT code. HSE06 relaxed it at that spin, aiming at forces under 0.05 eV/Å. Each method was then made self-consistent at that one structure and spin, from HSE06's orbitals. To show the one k-point's error, which is probably smaller in the hybrids, PBEsol was also run on a 2×2×2 Monkhorst–Pack mesh. The contact term includes VASP's perturbative term for the core's polarisation at C, which VASP finds with a GGA's potential in every method. It leaves out the frozen core's polarisation at As and Ga. No quadrupole coupling is given for Ga, as the field gradient there depends too much on the PAW file or on spin–orbit coupling. The calculation is scalar-relativistic, with no spin–orbit coupling, and so has no g shift and no orbital term. It has no vibrations either. Nuclear spins, moments and abundances are from EasySpin's table, after Stone (IAEA INDC(NDS)-0658 and 0650).", "lab_check": "For nuclei other than transition-metal guests' own, the method passed its check against 73 measured couplings of 45 centres: HSE06's median error in a coupling's size was 7%, with 65 within 30%. DD-PBE0's was 7%, r²SCAN's 10% and PBEsol's 19%. HSE06's median error in 16 measured quadrupole couplings' sizes was 8%, and 58 of 71 centres had the point group of their source's model. Signs weren't checked, and many of the measured values were read from abstracts or from others' tables. Another 8 measured centres have no finished calculation.", "known_error": "In tests in HSE06 on a few centres, the largest coupling of the atom with the most spin changed by up to 7% in a cell twice as large (5 centres, in SiC, AlN, Si₃N₄ and HfO₂), by up to 3% with a higher cutoff and finer grids (9 centres), and by under 1% when relaxed further (10). In the first two of those tests, weaker couplings changed by up to 11% and 6%. All of those were at the Γ point. For five more centres in smaller cells of InGaZnO₄, In₂O₃ and ZnO, three of them at a mean-value point, the higher cutoff and finer grids changed none by over 4%. In narrower gaps the spin reaches further, and the errors are larger: for Se⁺ in Si, in PBEsol, 512 sites on a mesh changed the nearest Si's coupling by about 20%, and a weaker one by over a factor of two. Each PAW file was tested on a few small radicals or free ions, against all-electron X2C in PySCF in the same functional, with the coupling's operator by our own code. Each isotope below has VASP's error in a for the worst test with s-like spin, and for the worst with pure p or d spin, whose a comes from polarisation alone, where there was such a test. Those errors are percentages of the all-electron HSE06 value, and a positive one lies on the side away from zero. With p or d spin, much of r²SCAN's and PBEsol's difference from HSE06 in a is this error in the core's treatment, so b and the atoms' spins compare the functionals more fairly. The field gradients weren't tested in that way. Quadrupole couplings of B, Zn, Ga, Ge and In may be somewhat off. Searching 47 defects again, with three times the random moves, found a state that was over 0.1 eV lower at 5 of their 154 stable charges (3%), all in oxides.", "definitions": "Couplings are for H = S·A·I, with the state's whole spin S, and include the sign of the isotope's magnetic moment. The isotropic part a is the contact term. The axial part b is half of the dipolar principal value of largest size, so an axial tensor has a + 2b along its axis and a − b across it. At g = 2, 28.0 MHz splits a line by 1 mT. Vzz is the electric field gradient's principal value of largest size, and η is |Vxx − Vyy|/|Vzz|. In the methods other than HSE06, b and Vzz are from the principal values whose axes lie nearest to HSE06's. An atom's spin is the net spin, in electrons, of all the space that is nearer to it than to any other atom, so a vacancy's is shared among its neighbours. The parts by angular momentum are those within its PAW sphere, which misses much of a diffuse orbital and can take in some of a neighbour's. Places are in Å from the defect's middle. They and the axes are in the Cartesian frame of the primitive cell below. A small v is a vacancy.", "structure_in_HSE06": {"in_words": "One C lies between the sites, with 1 Ga at 1.90 Å and 2 As at 1.92 Å.", "atoms_as_element_x_y_z_spin": ["C 0.00 0.00 0.00 0.69", "Ga -1.90 0.01 0.00 0.00", "As 0.65 -1.27 -1.28 0.01", "As 0.64 1.28 1.27 0.01"]}, "spin_on_all_atoms_by_element": {"HSE06": {"As": 0.15, "C": 0.69, "Ga": 0.16}, "DD-PBE0": {"As": 0.19, "C": 0.63, "Ga": 0.18}, "r²SCAN": {"As": 0.14, "C": 0.69, "Ga": 0.17}, "PBEsol": {"As": 0.23, "C": 0.57, "Ga": 0.2}, "PBEsol on the mesh": {"As": 0.24, "C": 0.56, "Ga": 0.2}}, "isotopes": {"¹³C": {"I": "1/2", "γ/2π_MHz/T": 10.708, "natural_abundance_percent": 1.07, "tests_on_radicals": {"with s-like spin": {"all_electron_a_in_HSE06_MHz": 288, "VASP's_error_percent": {"HSE06": 1, "r²SCAN": 9, "PBEsol": 5}}, "with pure p spin": {"all_electron_a_in_HSE06_MHz": 83.2, "VASP's_error_percent": {"HSE06": 5, "r²SCAN": 40, "PBEsol": 19}}, "VASP's_error_in_b_in_HSE06_percent": 3}}, "⁶⁹Ga": {"I": "3/2", "γ/2π_MHz/T": 10.248, "Q_barn": 0.171, "natural_abundance_percent": 60.108, "tests_on_radicals": {"with s-like spin": {"all_electron_a_in_HSE06_MHz": 1783, "VASP's_error_percent": {"HSE06": 1, "r²SCAN": -4, "PBEsol": 1}}, "with pure p spin": {"all_electron_a_in_HSE06_MHz": -310, "VASP's_error_percent": {"HSE06": 6, "r²SCAN": 39, "PBEsol": 2}}, "VASP's_error_in_b_in_HSE06_percent": 3}}, "⁷⁵As": {"I": "3/2", "γ/2π_MHz/T": 7.315, "Q_barn": 0.314, "natural_abundance_percent": 100.0, "tests_on_radicals": {"with s-like spin": {"all_electron_a_in_HSE06_MHz": 1127, "VASP's_error_percent": {"HSE06": 2, "r²SCAN": -3, "PBEsol": 3}}, "with pure p spin": {"all_electron_a_in_HSE06_MHz": -25.0, "VASP's_error_percent": {"HSE06": 43, "r²SCAN": 218, "PBEsol": -30}}, "VASP's_error_in_b_in_HSE06_percent": 1}}}, "about_the_shells": "No symmetry was imposed on the runs. The approximate point group has those of the crystal's operations that keep the nearby atoms within 0.07 Å (0.2 Å in a flexible network, if its bonds match), and the main spins and their couplings within 15%, in HSE06 or on a mesh if one was run. Spins and tensors are averaged over it, since the supercell and its k-point often have less symmetry than the defect. Where they split like nuclei by more than that, the group found is too low. A shell is the nuclei of one element that lie about as far from the defect's middle and whose principal values match within about 5% of the largest, by symmetry or by chance. Its values are their mean, and its place, neighbours and axis are those of one of them. Only the defect's own atoms, those with the most spin and the most strongly coupled are given, and none that lies nearly as close to the defect's image in the next cell. The values are for one frozen structure, whose spin can be gathered on fewer atoms than ESR finds. A real centre that hops or tunnels between like distortions shows their average, and one on another of the host's sites may differ.", "approximate_point_group": "C2v", "shells": [{"nucleus": "¹³C", "count": 1, "role": "the defect's own and the one with the most spin in HSE06", "place_Å": "0.00 0.00 0.00", "neighbours": "1 Ga at 1.90 Å and 2 As at 1.92 Å", "spin_on_each_atom": {"HSE06": 0.692, "DD-PBE0": 0.632, "r²SCAN": 0.693, "PBEsol": 0.569, "PBEsol on the mesh": 0.565}, "spin_in_its_sphere_in_HSE06": {"s": 0.027, "p": 0.348}, "isotropic_a_MHz": {"HSE06": 105, "DD-PBE0": 81.1, "r²SCAN": 172, "PBEsol": 68.5, "PBEsol on the mesh": 67.8}, "core's_part_of_a_in_HSE06_MHz": -73.3, "axial_b_MHz": {"HSE06": 61.1, "DD-PBE0": 56.8, "r²SCAN": 63.2, "PBEsol": 50.0, "PBEsol on the mesh": 49.7}, "principal_values_in_HSE06_MHz": [227, 44.1, 42.8], "axis_of_b_in_HSE06": "0.00 -0.71 0.71"}, {"nucleus": "⁶⁹Ga", "count": 4, "place_Å": "1.92 -2.89 0.07", "from_the_nearest_atom_with_the_most_spin_Å": 3.47, "neighbours": "4 As at 2.43 to 2.46 Å", "spin_on_each_atom": {"HSE06": 0.029, "DD-PBE0": 0.03, "r²SCAN": 0.03, "PBEsol": 0.031, "PBEsol on the mesh": 0.031}, "spin_in_its_sphere_in_HSE06": {"s": 0.008, "p": 0.02, "d": 0.002}, "isotropic_a_MHz": {"HSE06": 115, "DD-PBE0": 117, "r²SCAN": 120, "PBEsol": 121, "PBEsol on the mesh": 116}, "axial_b_MHz": {"HSE06": 9.06, "DD-PBE0": 9.0, "r²SCAN": 9.5, "PBEsol": 8.69, "PBEsol on the mesh": 8.82}, "principal_values_in_HSE06_MHz": [133, 106, 106], "axis_of_b_in_HSE06": "0.58 -0.54 0.60"}, {"nucleus": "⁶⁹Ga", "count": 1, "place_Å": "-1.90 0.01 0.00", "from_the_nearest_atom_with_the_most_spin_Å": 1.9, "neighbours": "1 C at 1.90 Å and 2 As at 2.36 Å", "spin_on_each_atom": {"HSE06": -0.005, "DD-PBE0": -0.001, "r²SCAN": -0.007, "PBEsol": 0.002, "PBEsol on the mesh": 0.001}, "spin_in_its_sphere_in_HSE06": {"s": -0.008, "p": -0.018, "d": 0.027}, "isotropic_a_MHz": {"HSE06": -122, "DD-PBE0": -96.6, "r²SCAN": -107, "PBEsol": -83.2, "PBEsol on the mesh": -83.4}, "axial_b_MHz": {"HSE06": -1.57, "DD-PBE0": -0.96, "r²SCAN": -2.19, "PBEsol": -0.6, "PBEsol on the mesh": -0.59}, "principal_values_in_HSE06_MHz": [-125, -121, -120], "axis_of_b_in_HSE06": "1.00 0.00 0.00"}, {"nucleus": "⁷⁵As", "count": 2, "place_Å": "-2.75 1.56 -1.55", "from_the_nearest_atom_with_the_most_spin_Å": 3.53, "neighbours": "4 Ga at 2.36 to 2.48 Å", "spin_on_each_atom": {"HSE06": 0.025, "DD-PBE0": 0.026, "r²SCAN": 0.025, "PBEsol": 0.026, "PBEsol on the mesh": 0.026}, "spin_in_its_sphere_in_HSE06": {"s": 0.002, "p": 0.014}, "isotropic_a_MHz": {"HSE06": 37.5, "DD-PBE0": 38.4, "r²SCAN": 40.9, "PBEsol": 43.3, "PBEsol on the mesh": 44.6}, "axial_b_MHz": {"HSE06": 10.0, "DD-PBE0": 10.3, "r²SCAN": 10.1, "PBEsol": 10.3, "PBEsol on the mesh": 10.1}, "principal_values_in_HSE06_MHz": [57.5, 27.5, 27.4], "axis_of_b_in_HSE06": "0.78 -0.44 0.44", "quadrupole_coupling_eQVzz/h_MHz": {"HSE06": 41.8, "DD-PBE0": 39.5, "r²SCAN": 40.8, "PBEsol": 36.3, "PBEsol on the mesh": 32.6}, "η_in_HSE06": 0.31}, {"nucleus": "⁷⁵As", "count": 2, "place_Å": "0.65 -1.27 -1.28", "from_the_nearest_atom_with_the_most_spin_Å": 1.92, "neighbours": "1 C at 1.92 Å and 3 Ga at 2.46 to 2.61 Å", "spin_on_each_atom": {"HSE06": 0.007, "DD-PBE0": 0.016, "r²SCAN": 0.0, "PBEsol": 0.024, "PBEsol on the mesh": 0.025}, "spin_in_its_sphere_in_HSE06": {"s": -0.002, "p": -0.015, "d": 0.01}, "isotropic_a_MHz": {"HSE06": -37.4, "DD-PBE0": -25.8, "r²SCAN": -15.4, "PBEsol": -17.8, "PBEsol on the mesh": -20.0}, "axial_b_MHz": {"HSE06": -8.06, "DD-PBE0": -7.44, "r²SCAN": -8.46, "PBEsol": -7.59, "PBEsol on the mesh": -7.71}, "principal_values_in_HSE06_MHz": [-53.5, -33.8, -24.9], "axis_of_b_in_HSE06": "-0.37 0.66 0.66", "quadrupole_coupling_eQVzz/h_MHz": {"HSE06": 89.4, "DD-PBE0": 82.6, "r²SCAN": 90.1, "PBEsol": 73.0, "PBEsol on the mesh": 74.3}, "η_in_HSE06": 0.45}, {"nucleus": "⁷⁵As", "count": 4, "place_Å": "3.24 -1.42 -4.28", "from_the_nearest_atom_with_the_most_spin_Å": 5.55, "neighbours": "4 Ga at 2.43 to 2.46 Å", "spin_on_each_atom": {"HSE06": 0.012, "DD-PBE0": 0.013, "r²SCAN": 0.012, "PBEsol": 0.014, "PBEsol on the mesh": 0.014}, "spin_in_its_sphere_in_HSE06": {"s": 0.001, "p": 0.006}, "isotropic_a_MHz": {"HSE06": 18.0, "DD-PBE0": 19.5, "r²SCAN": 20.4, "PBEsol": 22.8, "PBEsol on the mesh": 21.2}, "axial_b_MHz": {"HSE06": 4.25, "DD-PBE0": 4.61, "r²SCAN": 4.49, "PBEsol": 4.83, "PBEsol on the mesh": 4.99}, "principal_values_in_HSE06_MHz": [26.5, 14.1, 13.5], "axis_of_b_in_HSE06": "-0.62 0.41 0.67", "quadrupole_coupling_eQVzz/h_MHz": {"HSE06": 6.53, "DD-PBE0": 5.85, "r²SCAN": 6.27, "PBEsol": 5.2, "PBEsol on the mesh": 5.07}, "η_in_HSE06": 0.76}, {"nucleus": "⁶⁹Ga", "count": 2, "place_Å": "4.68 2.88 -2.88", "from_the_nearest_atom_with_the_most_spin_Å": 6.21, "neighbours": "4 As at 2.44 to 2.45 Å", "spin_on_each_atom": {"HSE06": 0.001, "DD-PBE0": 0.002, "r²SCAN": 0.001, "PBEsol": 0.002, "PBEsol on the mesh": 0.002}, "spin_in_its_sphere_in_HSE06": {"s": 0.001, "p": 0.001}, "isotropic_a_MHz": {"HSE06": 10.5, "DD-PBE0": 12.4, "r²SCAN": 11.7, "PBEsol": 14.3, "PBEsol on the mesh": 11.9}, "axial_b_MHz": {"HSE06": 0.41, "DD-PBE0": 0.51, "r²SCAN": 0.43, "PBEsol": 0.6, "PBEsol on the mesh": 0.65}, "principal_values_in_HSE06_MHz": [11.3, 10.1, 10.0], "axis_of_b_in_HSE06": "0.61 0.56 -0.56"}, {"nucleus": "⁶⁹Ga", "count": 4, "place_Å": "4.63 -5.69 0.01", "from_the_nearest_atom_with_the_most_spin_Å": 7.33, "neighbours": "4 As at 2.44 to 2.45 Å", "spin_on_each_atom": {"HSE06": 0.003, "DD-PBE0": 0.003, "r²SCAN": 0.003, "PBEsol": 0.004, "PBEsol on the mesh": 0.004}, "spin_in_its_sphere_in_HSE06": {"p": 0.001}, "isotropic_a_MHz": {"HSE06": 7.7, "DD-PBE0": 9.0, "r²SCAN": 9.12, "PBEsol": 10.5, "PBEsol on the mesh": 8.86}, "axial_b_MHz": {"HSE06": 0.7, "DD-PBE0": 0.8, "r²SCAN": 0.78, "PBEsol": 0.9, "PBEsol on the mesh": 0.94}, "principal_values_in_HSE06_MHz": [9.11, 7.11, 6.89], "axis_of_b_in_HSE06": "0.47 -0.56 0.68"}], "agreement_between_methods": {"about": "Each is against HSE06. The overlap is 1 − Σ|s − s′|/Σ(|s| + |s′|) over all atoms, and is 1 where their spins are the same. The counts and the mean are over the shells above that have a principal value of 5 MHz or more in HSE06, and the mean is of the changes' sizes, in the principal value whose axis lies nearest to that of HSE06's largest.", "DD-PBE0": {"overlap_of_the_atoms'_spins": 0.94, "shells_with_the_same_sign_of_a": "8 of 8", "same_strongest_shell": true, "mean_change_in_the_largest_principal_value_percent": 13}, "r²SCAN": {"overlap_of_the_atoms'_spins": 0.98, "shells_with_the_same_sign_of_a": "8 of 8", "same_strongest_shell": true, "mean_change_in_the_largest_principal_value_percent": 16}, "PBEsol": {"overlap_of_the_atoms'_spins": 0.88, "shells_with_the_same_sign_of_a": "8 of 8", "same_strongest_shell": true, "mean_change_in_the_largest_principal_value_percent": 26}}, "host_crystal": {"space_group": "F-43m", "primitive_cell_Å": ["2.8340 -2.8341 0.0000", "-2.8340 0.0000 -2.8340", "2.8340 2.8341 0.0000"], "supercell_matrix": [[3, 6, 3], [3, 0, 3], [3, 0, -3]], "nearest_image_Å": 17}, "run_times": ["a rough start in PBEsol or PBEsol+U, an HSE06 relaxation, and the couplings in HSE06 and then in the three other methods, and in PBEsol on a mesh, in VASP (217 atoms): 11,028 s on 32 vCPUs (AMD EPYC)."]}